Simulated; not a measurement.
{"formula": "Cu2CoSnS4", "space_group": "I-42m", "property": "electronic permittivity and Born charges", "method": {"name": "HSE06 perturbation theory, with the ions held, on the structure from r²SCAN, in its magnetic order and averaged over that order's domains", "program": "dft", "known_error": "In our tests of HSE06 on 15 magnetic insulators, beside four in which it gave no value or didn't finish, the electronic permittivity was typically 6% from the measured one, and no crystal's mean error was much over 10%, except in two compounds of Eu, whose values were 20 and 51% too high."}, "notes": ["The structure's stability wasn't tested in HSE06.", "The values leave out spin–orbit coupling.", "The remaining notes are on the crystal's structure and ground state.", "r²SCAN can choose the wrong magnetic order, or give one to a crystal that really has none."], "caution": "Some of these results are doubtful; see the notes after them.", "values": {"electronic_permittivity": null, "refractive_index": null, "principal_refractive_indices": null, "birefringence": null, "reflectance_below_the_gap": null, "electronic_polarisability_Å3_per_formula_unit": null, "electronic_permittivity_tensor": null, "born_charges_e": null}, "structure": {"cell": {"a": 5.382, "c": 10.712}, "sites": [["Cu", "4d", 0, 0.5, 0.25], ["Co", "2a", 0, 0, 0], ["Sn", "2b", 0, 0, 0.5], ["S", "8i", 0.2369, 0.2369, 0.1315]], "relaxed_in": "r²SCAN", "starting_structure": "a measured one from the Crystallography Open Database"}, "ground_state": {"method": "r²SCAN", "program": "dft", "energy_above_hull_meV_per_atom": 0, "magnetic_order": "antiferromagnetic"}, "notes_on_the_results": {"notes": ["The numbers that follow are only as calculated, and are too unsure to count as results. The response to a field didn't converge with the k-points of our usual mesh, and a run on a finer one gave no result.", "Electronic permittivity ε∞, with the ions held: 7.22 in the plane of a and b and 7.35 along c, with a mean of 7.26. Well below the gap and above the vibrations, the mean gives a refractive index of 2.695, and the birefringence is 0.025, with the higher index for a field along c.", "Born charges in e, as means over directions: Cu +0.68, Co +1.56 (principal values +1.19, +1.74 and +1.74), Sn +3.20, S −1.53 (principal values −2.17, −1.36 and −1.05).", "Where the gap without exact exchange is narrow or closed, as it is here, HSE06's electronic permittivity can be far off.", "The remaining notes are on the crystal's structure and ground state.", "Without a U, the gap in r²SCAN of a compound with moments on an open d shell can be several times too narrow."]}, "run_times": {"this_property": ["HSE06 single point (16 atoms, 30 k-points, spin-polarised): 63 s on 16 vCPUs (AMD EPYC).", "HSE06 DFPT permittivity and Born charges with their ground state (16 atoms, 30 k-points, spin-polarised): 38 min on 32 vCPUs (AMD EPYC).", "PBEsol+U single point, 4 runs (16 atoms, spin-polarised): from 10 s (25 k-points, light settings) to 37 s (30 k-points) on 4 vCPUs, summing to 75 s.", "PBEsol+U single point (16 atoms, 128 k-points, spin-polarised): 12 s on 16 vCPUs (AMD EPYC).", "PBEsol+U search for the lowest filling of the orbitals, 2 runs (16 atoms, 15 k-points, spin-polarised, light settings): 16 to 19 s each on 4 vCPUs.", "PBEsol+U single point with band energies, 2 runs (16 atoms, 128 k-points, spin-polarised): 28 s (bands at 21 k-points) and 45 s (bands at 142 k-points) on 16 vCPUs (AMD EPYC).", "HSE06 DFPT permittivity and Born charges with their ground state, unfinished (16 atoms, 135 k-points, spin-polarised): 11 h on 32 vCPUs (AMD EPYC).", "Together these used 365 vCPU-hours."]}}